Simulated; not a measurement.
{"molecule": "Si(GeH3)(NMe2)3", "what": "The cross section and rate for the ionisation of tris(dimethylamino)(germyl)silane by electrons, with its polarisability, in the gas", "formula": "C6H21GeN3Si", "ligands": {"GeH3": "germyl", "NMe2": "dimethylamido"}, "about": "Each species is calculated as one molecule in vacuum, in its lowest form found. Molecules are chosen to fill series, and some have never been made.", "series": ["The ions of M(GeH3)(NMe2)3, in the gas", "The ions of Si(NMe2)3X, in the gas", "The ions of Si(GeH3)X3, in the gas"], "method": {"structure": "The lowest form found of the neutral, a singlet, from starts that the learned potential OrbMol-v2 proposed. It was relaxed in ωB97X-D3(BJ), in PySCF.", "cross_section": "The binary-encounter-Bethe (BEB) model of Kim and Rudd (Phys. Rev. A 50, 3954), a formula with no fitted constant, on the binding and kinetic energies of Hartree–Fock orbitals from PySCF 2.15.1. Those are in def2-TZVP. The level with the largest share (97%) of the orbital that ωB97X-D3(BJ)'s ion lacks is moved to ωB97M-V's vertical ionisation energy, as is any that lies above that, and the others keep Hartree–Fock's energies, which are often too deep. The rates depend strongly on those levels, so they're rougher than the peak. It's the total over all the ions that a collision gives, but leaves out excitation followed by autoionisation. Orbitals of like energies are listed together. Atoms beyond Ne have that basis uncontracted, and SBKJC core potentials, after Huo and Kim (Chem. Phys. Lett. 319, 576). Ionisation from those cores is left out.", "on_G₀W₀'s_levels": "The same sum, on ωB97X-D3(BJ)'s orbitals in that basis, with their binding energies from PySCF's G₀W₀ (density-fitted, by analytic continuation), and with no level moved. Each estimates a band of the photoelectron spectrum, without spin–orbit coupling, though beyond about 20 eV a real band often breaks up into satellites. Levels that DFT puts deeper than 40 eV only keep DFT's energies, and are marked so. A level's make-up is Löwdin's, in the free atoms' orbitals.", "dipole_and_polarisability": "ωB97M-V without its VV10 term, in PySCF, with all electrons in x2c-TZVPPall and diffuse functions. The polarisability is the electronic part alone, from the dipole in small static fields."}, "checks_against_measurements": ["On 13 measured peak cross sections of main-group molecules (etchants, CO2 and halides of Si, Ga, Ge and Sn), BEB on Hartree–Fock's levels is off by a mean of 1.54 Å² (20.6%), and it misses the limits that were set beforehand (20% in values, 50% in their differences, and 85% of those with the right sign). Its mean signed error is -9.8%, and its largest is 3.71 Å². Its differences between related molecules are 38% off, and 10 of the 11 that are clearly not zero have the right sign. On those 13, BEB on G₀W₀'s levels is off by 22.7%, and misses the limits too. On 7 more (alcohols, oxides of nitrogen and C2H2), which are too few to judge, the two are off by 12.5% and 20.6%, or 16.1% and 19.5% with a rough value for SiMe4.", "The rates, and the cross sections away from the peak, aren't checked.", "On 240 measured photoelectron bands up to 20 eV, of 50 small closed-shell molecules with no metal (matched in order), G₀W₀ is off by a mean of 0.24 eV (1.6%) and at most 1.0 eV, which passes the limit of 3% that was set beforehand. On 58 measured first bands of closed shells, many with heavy atoms, G₀W₀ is off by a mean of 0.15 eV (1.3%) and at most 0.5 eV, which passes the limit of 3% that was set beforehand. Radicals' aren't checked.", "On 16 measured polarisabilities (of hydrides, halides, three metallocenes and OsO4), ωB97M-V is off by a mean of 0.31 Å³ (3.6%), which passes the limit of 6% that was set beforehand, as do its trends. It had no case like this one, so this counts as unchecked."], "vertical_ionisation_energy_eV": {"ωB97M-V": 7.82, "PBE0-D3(BJ)": 7.38, "r²SCAN-D4": 7.1, "B2GP-PLYP-D3(BJ)": 7.55}, "Hartree–Fock_orbitals_[binding_eV,kinetic_eV,electrons]": [[8.9, 37.3, 2, "moved to the ionisation energy"], [9.8, 41.1, 4], [11.1, 24.0, 2], [12.1, 14.7, 4], [13.4, 36.5, 4], [14.0, 33.1, 6], [14.7, 27.5, 8], [16.3, 33.4, 6], [16.8, 28.1, 6], [17.7, 27.9, 4], [18.6, 25.3, 2], [20.0, 15.1, 2], [22.8, 38.9, 4], [23.9, 32.7, 2], [25.9, 36.8, 6], [32.3, 47.4, 4], [33.0, 44.1, 2], [306.1, 436.0, 12], [422.6, 601.8, 6]], "BEB_cross_section_Å²": {"8 eV": 0.038, "10 eV": 0.531, "12 eV": 1.54, "15 eV": 4.19, "20 eV": 10.6, "30 eV": 20.4, "50 eV": 28.5, "70 eV": 30.1, "100 eV": 29.2, "200 eV": 23.0, "500 eV": 13.4, "1000 eV": 8.06}, "its_peak": {"eV": 73, "Å²": 30.1}, "BEB_rate_coefficient_for_Maxwellian_electrons_m³_per_s": {"kT = 2 eV": {"value": 9.2e-16, "with_the_methods'_highest_and_lowest_ionisation_energies": [9.2e-16, 1.2e-15]}, "kT = 3 eV": {"value": 6.5e-15, "with_the_methods'_highest_and_lowest_ionisation_energies": [6.5e-15, 7.5e-15]}, "kT = 5 eV": {"value": 4e-14, "with_the_methods'_highest_and_lowest_ionisation_energies": [4e-14, 4.3e-14]}, "kT = 10 eV": {"value": 2.1e-13, "with_the_methods'_highest_and_lowest_ionisation_energies": [2.1e-13, 2.1e-13]}}, "on_G₀W₀'s_levels": {"G₀W₀_levels_[binding_eV,kinetic_eV,electrons,make-up]": [[8.0, 40.4, 2, "61% N 2p"], [8.7, 42.0, 4, "71% N 2p, 20% H 1s"], [10.3, 22.8, 2, "30% Ge 4p, 25% Si 3p"], [11.6, 15.6, 4, "55% H 1s, 38% Ge 4p"], [12.3, 37.2, 4, "34% N 2p, 30% C 2p"], [13.1, 33.3, 6, "52% C 2p, 34% H 1s"], [13.8, 28.0, 8, "56% C 2p, 36% H 1s"], [15.1, 33.3, 6, "49% C 2p, 26% N 2p"], [15.5, 29.3, 6, "48% C 2p, 23% H 1s"], [16.2, 28.2, 4, "42% C 2p, 28% N 2p"], [17.0, 27.6, 2, "27% C 2p, 26% N 2p"], [18.1, 14.4, 2, "41% Ge 4s, 32% H 1s"], [20.3, 40.1, 4, "31% H 1s, 24% C 2s"], [21.1, 32.1, 2, "23% C 2s, 23% N 2p"], [22.9, 37.9, 6, "47% C 2s, 31% H 1s"], [27.4, 48.1, 4, "44% N 2s, 25% C 2s"], [28.0, 44.4, 2, "45% N 2s, 22% C 2s"], [280.1, 435.5, 12, "99% C 1s", "DFT's"], [391.5, 601.3, 6, "100% N 1s", "DFT's"]], "BEB_cross_section_Å²": {"10 eV": 0.793, "12 eV": 2.15, "15 eV": 5.69, "20 eV": 13.4, "30 eV": 24.4, "50 eV": 32.7, "70 eV": 34.2, "100 eV": 32.8, "200 eV": 25.5, "500 eV": 14.7, "1000 eV": 8.86}, "its_peak": {"eV": 70, "Å²": 34.2}, "BEB_rate_coefficient_for_Maxwellian_electrons_m³_per_s": {"kT = 2 eV": 1.2e-15, "kT = 3 eV": 8.5e-15, "kT = 5 eV": 5e-14, "kT = 10 eV": 2.5e-13}, "agreement": "Its first level, at 8.04 eV, is 3% above ωB97M-V's vertical ionisation energy. Its peak is 13% above that on Hartree–Fock's levels, and its rate at kT = 3 eV is 31% above theirs."}, "in_ωB97M-V": {"dipole_moment_D": 2.08, "mean_polarisability_Å³": 24.0}, "atoms_in_ωB97X-D3(BJ)_Å": "Si 0.000 0.000 0.000; Ge 0.475 -1.990 -1.209; H -0.244 -3.219 -0.614; H 0.036 -1.894 -2.685; H 1.981 -2.322 -1.217; C 1.509 1.185 2.025; N 0.933 -0.007 1.442; C 0.941 -1.163 2.315; H 2.561 1.016 2.321; H 0.961 1.517 2.931; H 1.488 2.009 1.298; H 0.332 -1.004 3.228; H 0.528 -2.041 1.794; H 1.968 -1.414 2.637; C -2.666 -0.216 -0.664; N -1.678 0.021 0.367; C -2.217 0.558 1.598; H -2.194 -0.662 -1.553; H -3.167 0.717 -0.989; H -3.450 -0.913 -0.314; H -1.414 0.689 2.337; H -2.973 -0.124 2.032; H -2.706 1.541 1.449; C -0.321 2.586 -0.994; N 0.420 1.343 -0.985; C 1.714 1.414 -1.631; H 0.213 3.397 -0.459; H -0.499 2.935 -2.029; H -1.297 2.447 -0.509; H 2.398 2.123 -1.125; H 2.202 0.427 -1.625; H 1.618 1.736 -2.685", "run_times": ["ωB97X-D3(BJ) relaxations of a neutral species, with its vibrations, and its single points in four functionals and with spin–orbit coupling, and its ions at that structure, its Hartree–Fock orbitals and its dipole in small fields, in PySCF (32 atoms): 3,698 s on 16 vCPUs (AMD EPYC).", "ωB97X-D3(BJ) single points of a neutral and its cation, with the neutral's Hartree–Fock orbitals and G0W0 levels, in PySCF (32 atoms): 722 s on 16 vCPUs (AMD EPYC)."]}